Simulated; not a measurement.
{"material": "amorphous SiO₂/largely crystalline HfO₂ with an oxide layer of 50% Bi and 50% La", "family": "dipole layers between amorphous silica and largely crystalline hafnia", "design": {"dopant": "La", "codopant": "Bi", "share": 50}, "added_cations_1e14_per_cm2": {"Bi": 3.63, "La": 3.63}, "method": "Learned potentials made this structure. NEP89 quenched the two films, and PET-MAD relaxed them, and then, with every mass set to 25 u, melted the middle of the stack at 5000 K, held it at 3200 K for 4.5 ps, cooled it to 1400 K in 9 ps and then to 100 K, and relaxed it. r²SCAN at 500 eV (PAW, Γ point, dipole correction) then relaxed it for up to 12 steps, towards 0.12 eV/Å. Atoms tagged 0 stayed where the potentials put them, and those tagged 2 moved as one body. The undoped stacks' and crystalline oxides' values were calculated beforehand in the DFT code, with the same PAW files. A threshold shift is the vacuum step of a blank, which is the same stack with a layer of HfO₂, less this stack's.", "check_against_measurements": "This method missed its check: for six elements, differences between mean shifts were 0.32 V off, where 0.25 was allowed and predicting no change gives 0.44. That supports a large change's direction, and not its size. The other quantities are unchecked. No measured shift was compared for Bi.", "limits": "There is no silicon channel, gate metal or fixed charge, and the layer was put at the interface by hand. The potentials have no explicit long-range electrostatics. PET-MAD's energies favour large dipoles more than r²SCAN's do, so it probably exaggerates differences between layers. The slab's free faces can set its gap. The melt's height is fixed by an assumed volume for each oxide, which the added thickness mostly repeats.", "note": "This is one small glass. Its step scatters from glass to glass by 0.6 to 1.2 V, depending on the layer, so only the mean of many is a prediction. A state's shares are as the DFT code divides it among the atoms, and another division would give other shares.", "zero_of_the_shifts": "The blank only adds HfO₂ to HfO₂, which should shift nothing, yet its vacuum step lies 0.26 ± 0.05 V from that of the stack with no layer, for an unknown cause. So the zero of these shifts is unsure by about that much, and those from the blank were mostly more negative than the measured ones.", "threshold_shift_of_all_cells_V": {"mean": -0.727, "standard_error": 0.077, "cells": 128, "mean_from_the_stack_with_no_layer": -0.463}, "r2SCAN": {"vacuum_step_hafnia_less_silica_eV": -0.501, "slab_gap_eV": 3.871, "highest_filled_state_shares": {"O": 0.87, "Si": 0.0, "Hf": 0.04, "La": 0.01, "Bi": 0.08}, "lowest_empty_state_shares": {"O": 0.46, "Si": 0.03, "Hf": 0.05, "La": 0.11, "Bi": 0.35}, "threshold_shift_V": -0.383, "largest_force_left_eV_per_angstrom": 0.097, "dopants": {"Bi": {"effective_coordination_number": 4.27, "oxygen_bond_angstrom": 2.252, "share_of_its_oxygens_on_Si": 0.29, "share_of_its_oxygens_on_Hf": 0.76}, "La": {"effective_coordination_number": 5.0, "oxygen_bond_angstrom": 2.399, "share_of_its_oxygens_on_Si": 0.33, "share_of_its_oxygens_on_Hf": 0.72}}, "Si_O_Si_bridges": 43, "oxygens_on_one_Si": 10, "O_O_bonds": 0}, "structure_from_the_learned_potentials": {"cell_angstrom": [10.5, 10.5, 29.0], "elements": "O Si O O O O Si O O O Si O O Si O O Si Si Si O O Si O O O Si Si O Si O O O Si O O Si Si O O Si O Si O Si O O O O Si Si O O Si O O Si O O Si O O O O O O O Si O O O Si O O O Hf O O O O O Hf O O Hf O O Hf O O O Hf O O O Hf O O O Hf O Hf O O O O O O O O O O O Hf O O Hf Hf Hf O O Hf O O Hf Hf Hf Hf Hf Hf Hf O O O Hf Hf Hf O O O O O O Hf O O O La La O Bi O O O O O Bi La O O La O Bi Bi O", "tags": "01001000101100110111010010110011010010011000100000010010000101110110111111221222111211221221211221211122211212222211212222212122211111112111121211111111111111111111", "positions_angstrom": [[7.891, 5.193, 6.18], [0.21, 2.843, 11.2], [6.822, 0.282, 7.909], [1.609, 0.13, 7.86], [1.628, 3.702, 11.348], [0.536, 1.276, 5.738], [8.693, 3.921, 6.844], [8.406, 7.182, 7.881], [6.02, 6.405, 12.34], [0.491, 7.145, 7.773], [8.646, 4.76, 9.958], [7.91, 1.512, 9.693], [2.058, 3.404, 5.23], [9.74, 7.282, 8.82], [9.49, 6.159, 9.966], [7.198, 9.339, 9.875], [4.563, 2.6, 8.118], [2.546, 7.888, 11.451], [2.729, 4.867, 11.091], [9.43, 3.867, 11.07], [5.439, 8.671, 7.613], [10.089, 8.884, 11.252], [3.94, 5.146, 5.091], [1.858, 6.798, 5.5], [2.701, 5.225, 9.51], [4.308, 0.776, 5.79], [5.662, 5.558, 11.015], [1.19, 8.842, 11.654], [6.03, 9.64, 8.763], [7.02, 7.79, 5.707], [3.895, 1.022, 11.875], [2.232, 0.963, 9.902], [7.302, 1.797, 8.176], [10.022, 8.601, 9.654], [4.41, 7.724, 5.345], [0.564, 7.515, 6.177], [7.85, 0.16, 10.644], [9.622, 7.086, 5.549], [4.414, 2.258, 5.041], [3.79, 0.973, 10.268], [9.359, 10.367, 11.226], [1.221, 1.483, 8.662], [6.127, 2.892, 8.216], [3.434, 6.524, 5.827], [7.094, 4.892, 10.465], [3.928, 3.719, 7.164], [5.436, 10.142, 5.432], [4.317, 1.161, 7.381], [8.194, 6.815, 6.3], [3.628, 3.622, 5.575], [8.135, 2.38, 6.892], [2.344, 6.277, 11.893], [0.884, 2.815, 6.159], [3.536, 6.479, 7.437], [0.109, 2.062, 9.724], [1.424, 10.497, 6.238], [8.848, 4.271, 8.404], [2.868, 0.084, 5.502], [5.616, 8.594, 5.996], [0.033, 2.004, 12.592], [0.703, 9.109, 5.919], [4.318, 8.607, 16.399], [4.326, 4.626, 11.481], [4.803, 10.315, 9.655], [10.112, 3.799, 6.07], [4.155, 2.452, 9.652], [3.58, 6.518, 9.047], [1.507, 2.741, 7.675], [5.086, 6.356, 9.684], [2.986, 5.6, 15.738], [6.704, 3.232, 14.68], [2.926, 7.807, 9.846], [7.988, 2.322, 15.263], [6.714, 0.718, 20.258], [10.118, 0.626, 22.43], [8.37, 10.01, 22.143], [6.476, 7.586, 15.027], [6.618, 9.688, 23.954], [8.369, 7.286, 21.951], [8.366, 2.037, 21.943], [1.424, 7.764, 19.869], [1.337, 0.556, 18.136], [1.29, 8.842, 16.7], [4.867, 8.54, 23.532], [10.378, 8.813, 19.176], [2.997, 0.5, 15.735], [1.367, 8.542, 23.535], [1.367, 4.764, 22.145], [10.143, 0.112, 15.371], [4.867, 10.011, 22.14], [8.367, 3.287, 23.529], [4.786, 5.546, 18.302], [8.368, 4.761, 22.143], [4.978, 0.482, 18.026], [8.446, 2.033, 19.767], [3.119, 1.995, 23.899], [3.122, 7.246, 23.908], [9.976, 6.286, 15.44], [6.618, 5.875, 22.434], [10.372, 6.151, 20.274], [10.037, 9.929, 17.458], [5.221, 2.945, 18.335], [4.865, 4.763, 22.144], [6.614, 7.247, 23.902], [6.617, 1.995, 23.897], [8.469, 8.603, 17.233], [2.415, 3.36, 19.174], [4.864, 7.288, 21.948], [3.167, 0.912, 20.294], [4.865, 2.037, 21.943], [10.114, 1.994, 23.902], [1.367, 10.012, 22.142], [3.117, 0.626, 22.428], [1.364, 7.29, 21.953], [10.234, 3.236, 19.539], [6.521, 4.558, 18.882], [8.369, 8.54, 23.534], [6.383, 8.714, 16.645], [3.116, 9.688, 23.955], [1.364, 2.039, 21.945], [4.866, 3.287, 23.529], [10.119, 9.686, 23.958], [10.115, 7.244, 23.911], [3.198, 9.952, 17.409], [10.117, 5.877, 22.437], [1.31, 1.71, 19.764], [1.366, 3.29, 23.531], [6.619, 0.624, 22.427], [3.116, 5.878, 22.436], [6.636, 1.548, 17.102], [3.2, 8.575, 19.229], [7.764, 3.111, 17.993], [6.737, 3.252, 20.33], [1.316, 6.754, 16.15], [4.673, 7.059, 19.64], [5.041, 1.691, 19.875], [6.617, 4.436, 23.957], [6.465, 6.076, 20.29], [6.111, 8.122, 18.608], [10.056, 0.829, 20.355], [2.893, 6.101, 20.312], [10.117, 4.435, 23.959], [1.005, 4.814, 19.213], [3.115, 4.436, 23.959], [9.311, 8.044, 12.352], [2.011, 7.676, 14.507], [4.242, 6.964, 14.194], [1.715, 9.855, 14.322], [7.242, 4.733, 14.655], [9.196, 4.53, 16.533], [3.606, 8.52, 12.483], [8.142, 5.689, 18.089], [1.456, 6.619, 18.226], [6.676, 0.006, 15.851], [5.607, 2.909, 15.855], [8.292, 7.544, 19.308], [3.465, 3.819, 17.013], [0.786, 4.502, 17.197], [8.485, 0.758, 18.048], [8.077, 6.681, 13.667], [6.157, 2.602, 13.302], [5.355, 0.646, 13.269], [8.982, 0.976, 13.822], [6.993, 0.388, 11.992]]}, "structure_after_r2SCAN": {"cell_angstrom": [10.5, 10.5, 29.0], "elements": "O Si O O O O Si O O O Si O O Si O O Si Si Si O O Si O O O Si Si O Si O O O Si O O Si Si O O Si O Si O Si O O O O Si Si O O Si O O Si O O Si O O O O O O O Si O O O Si O O O Hf O O O O O Hf O O Hf O O Hf O O O Hf O O O Hf O O O Hf O Hf O O O O O O O O O O O Hf O O Hf Hf Hf O O Hf O O Hf Hf Hf Hf Hf Hf Hf O O O Hf Hf Hf O O O O O O Hf O O O La La O Bi O O O O O Bi La O O La O Bi Bi O", "tags": "01001000101100110111010010110011010010011000100000010010000101110110111111221222111211221221211221211122211212222211212222212122211111112111121211111111111111111111", "positions_angstrom": [[7.891, 5.193, 6.18], [0.296, 2.869, 11.178], [6.822, 0.282, 7.909], [1.609, 0.13, 7.86], [1.686, 3.776, 11.366], [0.536, 1.276, 5.738], [8.693, 3.921, 6.844], [8.406, 7.182, 7.881], [6.217, 6.488, 12.131], [0.491, 7.145, 7.773], [8.679, 4.728, 9.956], [7.892, 1.554, 9.684], [2.058, 3.404, 5.23], [9.74, 7.282, 8.82], [9.455, 6.18, 9.993], [7.242, 9.324, 9.819], [4.563, 2.6, 8.118], [2.686, 7.98, 11.286], [2.776, 4.941, 11.076], [9.499, 3.888, 11.083], [5.439, 8.671, 7.613], [10.28, 9.09, 11.135], [3.94, 5.146, 5.091], [1.858, 6.798, 5.5], [2.766, 5.205, 9.482], [4.308, 0.776, 5.79], [5.742, 5.547, 10.925], [1.397, 9.031, 11.414], [6.03, 9.64, 8.763], [7.02, 7.79, 5.707], [3.866, 1.032, 11.888], [2.231, 0.978, 9.902], [7.302, 1.797, 8.176], [10.062, 8.603, 9.617], [4.41, 7.724, 5.345], [0.564, 7.515, 6.177], [7.889, 0.163, 10.572], [9.622, 7.086, 5.549], [4.414, 2.258, 5.041], [3.792, 0.982, 10.277], [9.469, 10.509, 10.977], [1.221, 1.483, 8.662], [6.127, 2.892, 8.216], [3.434, 6.524, 5.827], [7.121, 4.789, 10.407], [3.928, 3.719, 7.164], [5.436, 10.142, 5.432], [4.317, 1.161, 7.381], [8.194, 6.815, 6.3], [3.628, 3.622, 5.575], [8.135, 2.38, 6.892], [2.374, 6.4, 11.759], [0.884, 2.815, 6.159], [3.536, 6.479, 7.437], [0.133, 2.132, 9.689], [1.424, 10.497, 6.238], [8.848, 4.271, 8.404], [2.868, 0.084, 5.502], [5.616, 8.594, 5.996], [0.202, 1.954, 12.509], [0.703, 9.109, 5.919], [4.719, 8.764, 15.872], [4.376, 4.726, 11.494], [4.823, 10.341, 9.658], [10.112, 3.799, 6.07], [4.156, 2.461, 9.656], [3.644, 6.489, 9.011], [1.507, 2.741, 7.675], [5.165, 6.298, 9.579], [3.308, 5.758, 15.245], [7.022, 3.355, 14.167], [3.015, 7.829, 9.687], [8.288, 2.434, 14.759], [7.14, 0.788, 19.706], [10.534, 0.673, 21.863], [8.787, 10.057, 21.576], [6.912, 7.703, 14.7], [7.035, 9.735, 23.388], [8.786, 7.333, 21.384], [8.782, 2.084, 21.377], [1.851, 7.844, 19.341], [1.751, 0.694, 17.619], [1.766, 8.989, 16.31], [5.284, 8.588, 22.965], [10.786, 8.888, 18.737], [3.436, 0.728, 15.314], [1.783, 8.589, 22.969], [1.783, 4.811, 21.579], [10.554, 0.223, 15.07], [5.284, 10.058, 21.574], [8.783, 3.334, 22.963], [5.189, 5.623, 17.714], [8.785, 4.808, 21.576], [5.505, 0.486, 17.466], [8.87, 2.13, 19.231], [3.535, 2.042, 23.332], [3.539, 7.293, 23.341], [10.327, 6.358, 14.965], [7.034, 5.922, 21.868], [10.776, 6.216, 19.732], [10.456, 10.068, 17.066], [5.62, 2.994, 17.749], [5.282, 4.81, 21.577], [7.031, 7.294, 23.336], [7.033, 2.042, 23.33], [8.874, 8.735, 16.786], [2.854, 3.446, 18.63], [5.28, 7.335, 21.381], [3.593, 0.971, 19.71], [5.282, 2.084, 21.376], [10.53, 2.041, 23.335], [1.783, 10.059, 21.576], [3.534, 0.673, 21.862], [1.781, 7.337, 21.386], [10.65, 3.335, 19.025], [6.91, 4.634, 18.307], [8.785, 8.587, 22.967], [6.791, 8.896, 16.24], [3.533, 9.735, 23.389], [1.78, 2.086, 21.379], [5.282, 3.334, 22.962], [10.536, 9.734, 23.392], [10.531, 7.292, 23.345], [3.565, 10.05, 16.942], [10.533, 5.924, 21.87], [1.738, 1.826, 19.24], [1.782, 3.337, 22.965], [7.036, 0.671, 21.861], [3.533, 5.925, 21.869], [7.045, 1.673, 16.568], [3.621, 8.649, 18.696], [8.169, 3.202, 17.44], [7.117, 3.321, 19.762], [1.659, 6.911, 15.64], [5.081, 7.108, 19.088], [5.474, 1.753, 19.314], [7.033, 4.483, 23.39], [6.859, 6.112, 19.726], [6.509, 8.196, 18.132], [10.472, 0.906, 19.773], [3.288, 6.147, 19.74], [10.533, 4.482, 23.392], [1.441, 4.904, 18.693], [3.532, 4.483, 23.392], [9.618, 8.445, 12.424], [2.285, 7.924, 14.074], [4.615, 7.217, 13.907], [2.069, 10.152, 13.867], [7.522, 4.848, 14.332], [9.643, 4.554, 16.015], [3.864, 8.63, 12.143], [8.566, 5.737, 17.534], [1.802, 6.71, 17.697], [7.169, 0.123, 15.266], [5.873, 2.896, 15.257], [8.74, 7.584, 18.785], [3.802, 3.885, 16.432], [1.214, 4.53, 16.691], [8.884, 0.878, 17.518], [8.403, 6.744, 13.305], [6.463, 2.788, 12.766], [5.509, 0.918, 13.216], [9.13, 0.771, 13.623], [7.084, 0.257, 11.953]]}, "run_times": ["melt and quench of 2 cells with the learned potential PET-MAD, 64 runs (164 atoms): 2,328 to 7,603 s each on 4 vCPUs (AMD EPYC, Intel Xeon).", "r²SCAN relaxation, 128 runs (164 atoms): 131 to 1,027 s each on 16 vCPUs (AMD EPYC, Intel Xeon).", "HSE06 single point, 4 runs (164 atoms): 417 to 1,067 s each on 16 vCPUs (AMD EPYC, Intel Xeon)."]}